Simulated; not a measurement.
{"material": "GaN with Sc on 41.7% of the cation sites, as a (0001) film at +2% biaxial strain", "series": ["GaN with n Sc on cation sites, in a cell of 48 formula units, as a film at +2% strain: the number n changes", "GaN with 20 Sc on cation sites, in a cell of 48 formula units, as a film: the strain changes"], "method": "Plane-wave PAW DFT in our DFT code, with static nuclei, in a neutral periodic cell of 48 formula units, Ga28Sc20N48. Structures were searched with the learned potential PET-MAD, which also proposed the steps, and relaxed on r²SCAN+rVV10's forces at the k-point (¼, ¼, ¼). Values in r²SCAN, PBEsol and LDA are each relaxed again in that functional, on its own lattice, and HSE06's are single points on the r²SCAN+rVV10 structures. Energies, gaps and charges are taken on four k-points that include Γ, after a search for lower electronic states, which also tries spin in the main method, and in the others if the gap is narrow. A gap is between the last filled and the first empty level there, a defect's included. The smooth cutoff is centred at 570 eV, or 510 eV in HSE06. The film is a bulk cell with no surfaces, whose plane is held at this strain from the same composition's stress-free wurtzite phase (positive is tensile). Its height is free. The cations are in one fixed quasi-random arrangement. Coordinations are Hoppe's effective ones, with their weighted bond lengths. The layered structure is the wurtzite's own cell, relaxed with each column's mean buckling held at zero, so it needn't be a minimum. Two cells' levels are lined up by the mean electrostatic potential at their N atoms. There is no vibrational, surface or interface energy.", "known_errors": ["The checks against measurements give mean differences, for r²SCAN+rVV10 unless another method is named. Our marks were set beforehand. A value's is in brackets, and changes between compositions or stresses have to be within 50% of their size, with 80% going the right way.", "The lattice constant a, against AlScN and GaScN films: 0.8% off on 13 values (mark 1%); the changes are 31% off; 9 of 9 go the right way. This met our marks.", "The ratio c/a, against AlScN, AlBN, GaScN and ZnMgO films: 0.9% off on 20 values (mark 1.5%); the changes are 33% off; 12 of 12 go the right way. This met our marks.", "The HSE06 gap, against AlScN, AlBN, AlYN and ZnMgO films: 12% off on 13 values (mark 10%); the changes are 39% off; 7 of 8 go the right way. This missed our marks.", "The dopant's share past which rock salt is lower than wurtzite, against where it first appears in films: 33% off on 4 values (mark 25%). This missed our marks. It's 49% against 35 to 40% in AlScN, 37% against 58% in ZnMgO, and 19% against 30% in AlCrN.", "Other dopants weren't checked, nor the effects of vacancies or strain.", "VASP's r²SCAN+rVV10 differs by 1% on 7 energies (of 339 meV per formula unit on average).", "In undoped crystals, on 33 energies (of 350 meV per formula unit on average), the differences from the RPA are 3% for r²SCAN+rVV10, 5% for r²SCAN, 9% for PBEsol, 6% for LDA and 4% for HSE06.", "A doped cell's stress-free phases are searched twice, the second time harder. So a lower form may remain.", "Another quasi-random arrangement of the dopants changed 36 energies between phases by 5% on average, and 27 meV per formula unit at most."], "energy_over_the_wurtzite_phase_meV_per_formula_unit": {"layered hexagonal (held flat)": {"r²SCAN+rVV10": 157.0, "r²SCAN": 167.8, "PBEsol": 142.0, "LDA": 139.8, "HSE06": 168.1, "methods_agree_on_the_sign": "yes"}}, "lowest_of_these": {"r²SCAN+rVV10": "wurtzite", "r²SCAN": "wurtzite", "PBEsol": "wurtzite", "LDA": "wurtzite", "HSE06": "wurtzite"}, "changes": {"from": "GaN with Sc on 41.7% of the cation sites, as a (0001) film at 0% biaxial strain", "the layered hexagonal (held flat) phase's energy over the wurtzite phase's, in meV per formula unit": {"r²SCAN+rVV10": -100.7, "r²SCAN": -98.5, "PBEsol": -98.2, "LDA": -102.3, "HSE06": -100.3, "methods_agree_on_the_sign": "yes"}, "the wurtzite phase's gap, in eV": {"r²SCAN+rVV10": -0.33, "r²SCAN": -0.32, "PBEsol": -0.32, "LDA": -0.34, "HSE06": -0.35, "methods_agree_on_the_sign": "yes"}, "the wurtzite phase's last filled and first empty levels, in eV": {"HSE06": [0.26, -0.1]}}, "phases": {"wurtzite": {"search": "PET-MAD relaxed 17 starts, of which 17 kept this phase, and r²SCAN+rVV10 refined 1.", "r²SCAN+rVV10": {"a_A": 3.4, "c_A": 5.036, "c_over_a": 1.481, "mean_u": 0.4028, "least_and_most_buckling_of_a_column_A": [0.36, 0.58], "volume_per_cation_site_A3": 25.2, "by_element": {"Ga": {"coordination": 4.0, "bond_A": 1.977, "bader_charge_e": 1.63}, "Sc": {"coordination": 4.0, "bond_A": 2.095, "bader_charge_e": 1.9}, "N": {"coordination": 3.9, "bond_A": 2.018, "bader_charge_e": -1.74}}, "mean_stress_in_the_plane_GPa": 4.5}, "r²SCAN": {"a_A": 3.404, "c_A": 5.065}, "PBEsol": {"a_A": 3.398, "c_A": 5.031}, "LDA": {"a_A": 3.369, "c_A": 4.967}, "gap_eV": {"r²SCAN+rVV10": 2.69, "r²SCAN": 2.72, "PBEsol": 2.26, "LDA": 2.42, "HSE06": 3.47}}, "layered hexagonal (held flat)": {"r²SCAN+rVV10": {"a_A": 3.4, "c_A": 4.651, "c_over_a": 1.368, "mean_u": 0.5, "least_and_most_buckling_of_a_column_A": [0.0, 0.0], "volume_per_cation_site_A3": 23.28, "by_element": {"Ga": {"coordination": 3.5, "bond_A": 1.94, "bader_charge_e": 1.67}, "Sc": {"coordination": 4.4, "bond_A": 2.091, "bader_charge_e": 1.88}, "N": {"coordination": 3.8, "bond_A": 1.997, "bader_charge_e": -1.76}}, "mean_stress_in_the_plane_GPa": -10.2}, "r²SCAN": {"a_A": 3.404, "c_A": 4.678}, "PBEsol": {"a_A": 3.398, "c_A": 4.641}, "LDA": {"a_A": 3.369, "c_A": 4.588}, "gap_eV": {"r²SCAN+rVV10": 2.1, "r²SCAN": 2.12, "PBEsol": 1.7, "LDA": 1.65, "HSE06": 2.9}, "last_filled_and_first_empty_levels'_shifts_from_the_wurtzite_phase_eV": {"HSE06": [0.72, 0.15]}}}, "r²SCAN+rVV10_structure_of_the_wurtzite_phase": {"cell_A": [[10.199, 0.0, 0.0], [0.0, 11.776, 0.0], [0.0, 0.0, 10.072]], "fractional_positions": {"Ga": "0.9986 0.0036 0.0016; 0.1678 0.2425 0.0013; 0.9937 0.0044 0.5051; 0.1533 0.2540 0.5057; 0.9952 0.1690 0.7567; 0.1609 0.4126 0.7566; 0.9947 0.6684 0.2562; 0.1580 0.9191 0.2558; 0.9925 0.4958 0.5093; 0.9976 0.6687 0.7488; 0.1616 0.9211 0.7511; 0.3347 0.1717 0.2617; 0.5013 0.4101 0.2624; 0.5111 0.2475 0.5091; 0.5007 0.7506 0.0055; 0.5095 0.9212 0.2554; 0.5021 0.9124 0.7510; 0.8340 0.2504 0.0023; 0.6743 0.0017 0.5090; 0.8337 0.2497 0.5080; 0.6750 0.1652 0.7566; 0.8319 0.4158 0.7557; 0.6613 0.4955 0.0021; 0.8359 0.9120 0.2559; 0.6797 0.5008 0.5048; 0.8318 0.7474 0.5063; 0.6717 0.6679 0.7586; 0.8401 0.9194 0.7499", "Sc": "0.0014 0.1608 0.2461; 0.1613 0.4130 0.2406; 0.9964 0.4986 0.9857; 0.1610 0.7576 0.9992; 0.1549 0.7539 0.4937; 0.3318 0.0007 0.0036; 0.4985 0.2522 0.9908; 0.3339 0.0016 0.4830; 0.3287 0.1642 0.7334; 0.5082 0.4184 0.7328; 0.3385 0.4974 0.9971; 0.3332 0.6702 0.2469; 0.3272 0.4943 0.4919; 0.5122 0.7522 0.4944; 0.3331 0.6710 0.7451; 0.6720 0.9960 0.9891; 0.6667 0.1635 0.2475; 0.8312 0.4177 0.2472; 0.8366 0.7531 0.9911; 0.6707 0.6648 0.2383", "N": "0.9964 0.9900 0.1947; 0.1757 0.2398 0.1957; 0.9942 0.1668 0.4529; 0.1483 0.4127 0.4480; 0.9991 0.0059 0.6979; 0.1498 0.2545 0.6986; 0.9983 0.1683 0.9529; 0.1675 0.4040 0.9553; 0.9969 0.5121 0.1911; 0.1572 0.7558 0.2126; 0.9864 0.6576 0.4527; 0.1509 0.9266 0.4475; 0.9979 0.4999 0.7087; 0.1559 0.7571 0.7043; 0.0014 0.6672 0.9400; 0.1575 0.9281 0.9453; 0.3351 0.0024 0.2200; 0.4919 0.2510 0.2024; 0.3322 0.1822 0.4633; 0.5149 0.4122 0.4641; 0.3340 0.9872 0.6957; 0.5133 0.2417 0.7055; 0.3261 0.1670 0.9394; 0.5073 0.4204 0.9373; 0.3411 0.4941 0.2143; 0.5019 0.7618 0.2048; 0.3330 0.6697 0.4584; 0.5169 0.9254 0.4487; 0.3210 0.4957 0.7036; 0.5147 0.7505 0.7004; 0.3373 0.6720 0.9601; 0.4989 0.9072 0.9450; 0.6737 0.9909 0.1962; 0.8352 0.2496 0.1947; 0.6723 0.1649 0.4560; 0.8345 0.4116 0.4555; 0.6711 0.9996 0.7064; 0.8333 0.2510 0.7030; 0.6756 0.1692 0.9528; 0.8210 0.4114 0.9506; 0.6531 0.4911 0.1958; 0.8426 0.7543 0.1970; 0.6799 0.6595 0.4449; 0.8342 0.9149 0.4526; 0.6835 0.5094 0.6983; 0.8337 0.7530 0.7039; 0.6600 0.6609 0.9576; 0.8472 0.9225 0.9404"}}, "run_times": ["one phase's search with PET-MAD, and its r²SCAN+rVV10 relaxations in our DFT code, 2 runs (96 atoms): 163 to 249 s each on 4 vCPUs (AMD EPYC).", "one phase's r²SCAN+rVV10 relaxations in our DFT code as a clamped film, with starts and steps from PET-MAD (96 atoms): 140 s on 8 vCPUs (AMD EPYC).", "one route's r²SCAN+rVV10 relaxations and elastic bands in our DFT code, with starts and steps from PET-MAD (96 atoms): 476 s on 8 vCPUs (AMD EPYC).", "r²SCAN+rVV10 single points in our DFT code, with a search for lower electronic states and Bader charges (96 atoms): 1,097 s on 8 vCPUs (Intel Xeon).", "the phases, bands and saddle relaxed again in r²SCAN, in our DFT code, with steps from PET-MAD (96 atoms): 765 s on 8 vCPUs (AMD EPYC).", "r²SCAN single points in our DFT code, with a search for lower electronic states (96 atoms): 271 s on 8 vCPUs (AMD EPYC).", "the phases, bands and saddle relaxed again in PBEsol, in our DFT code, with steps from PET-MAD (96 atoms): 526 s on 8 vCPUs (Intel Xeon).", "PBEsol single points in our DFT code, with a search for lower electronic states (96 atoms): 69 s on 8 vCPUs (AMD EPYC).", "the phases, bands and saddle relaxed again in LDA, in our DFT code, with steps from PET-MAD (96 atoms): 553 s on 8 vCPUs (AMD EPYC).", "LDA single points in our DFT code, with a search for lower electronic states (96 atoms): 88 s on 8 vCPUs (Intel Xeon).", "HSE06 single points in our DFT code, with a search for lower electronic states (96 atoms): 718 s on 16 vCPUs (AMD EPYC)."]}